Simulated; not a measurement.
{"formula": "BeSnAsP", "space_group": "I2_12_12_1", "property": "spin–orbit splittings at the band edges", "method": {"name": "r²SCAN with spin–orbit coupling", "program": "dft", "known_error": "In our tests on 11 semiconductors with no atom heavier than tellurium, r²SCAN's split-off energies were typically 5% under the measured ones (in Carrier and Wei, arXiv:cond-mat/0403409), while its gaps are usually too narrow, and its spin splittings have had only one test against measurement (Sakano et al., arXiv:1205.3005)."}, "notes": ["The bands, and so the gap, were made self-consistent with spin–orbit coupling, with no atom moved.", "Coordinates of k are in the reciprocal axes of the conventional cell."], "structure": {"cell": {"a": 5.51, "b": 5.507, "c": 11.087}, "sites": [["Be", "4c", 0, 0.25, 0.132], ["Sn", "4c", 0, 0.25, 0.6268], ["As", "4b", 0.25, 0.4431, 0], ["P", "4a", 0.2026, 0, 0.25]], "relaxed_in": "r²SCAN", "starting_structure": "a calculated one from the Open Quantum Materials Database"}, "values": {"r²SCAN_gap_without_the_coupling_eV": 0.99, "r²SCAN_gap_with_the_coupling_eV": 0.95, "valence_top_at": "Γ", "conduction_bottom_at": "near k = (0, 0, 0.71)", "valence_split_off_energy_eV": 0.22, "valence_spin_splitting_meV": 1, "valence_spin_splitting_coefficient_α_eV_Å": 0.11, "conduction_spin_splitting_meV": 6}, "ground_state": {"method": "r²SCAN", "program": "dft", "energy_above_hull_meV_per_atom": 8, "magnetic_order": "none"}, "notes_on_the_results": {"notes": ["Without the coupling, the valence edge at Γ has three levels within 207 meV. With it, the second pair of levels there lies 136 meV lower than the first, and the third 329 meV lower. That fits one threefold level which the crystal field has split, with a split-off energy of 218 meV, though the levels' orbitals weren't examined.", "Without the coupling, the conduction edge isn't a threefold level that lies clear of the other bands, so it gets no split-off energy.", "Spins at the valence edge: the band's two branches lie within 1 meV of each other. Near Γ they part by 2αk, with a linear coefficient α of 0.11 eV Å across [0 1 0] and next to nothing along it. The spins turn the opposite way to k as k goes round the point, in Dresselhaus's pattern. Their component along any one axis makes up at most 69% of their squared length, with each direction of k weighted by its splitting squared. But the spin–orbit field that splits the branches keeps less to one axis than the spins do, since they follow it more fully along some axes than along others. The field's share, which is the largest α² over the sum of α² along α's three principal axes, is 55%, and counts as the overall share.", "Spins at the conduction edge: the band's two branches lie 6.5 meV apart. The edge lies 0.162 Å⁻¹ from the zone-boundary point k = (0, 0, 1), where time reversal makes them meet, and 121 meV lower than the band there. That is more than the splitting, so the edge has been moved by something else, and no Rashba coefficient describes it.", "The remaining notes are on the crystal's structure and ground state.", "At its size, the gap in r²SCAN is typically 20 to 40% too narrow, by our tests, and can be under half the real one."]}, "run_times": {"this_property": ["r²SCAN+SOC single point with band energies (8 atoms, 48 k-points, with a search for the band edges): 40 s on 16 vCPUs (AMD EPYC)."]}}